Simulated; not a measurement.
{"film": "amorphous Al₂O₃", "gas": "H₂", "bond": "Al–O", "reaction": "Al–O + H₂ → Al–H + H–O", "method": "Plane-wave PAW DFT in VASP 6.6.1, at Γ, in fixed periodic cells with one molecule and no spin. The learned potential PET-MAD, with D3(BJ), proposed paths from each bond's roomiest sides, chose the bonds that DFT repeats, and chose the optimiser's steps. r²SCAN+rVV10 converged every minimum and saddle on its own forces at 400 eV, and relaxed down both sides of each saddle. Vibrations, and the energies that an outcome or a doubt quotes, are also at those settings. The other energies are single points at those structures, at 600 eV and with harder PAW datasets for most non-metals, in r²SCAN+rVV10, r²SCAN, rev-vdW-DF2 and PBE0-D3(BJ), of which the last three may prefer other structures. The top and the products were also tried as a triplet and with opposed spins, in r²SCAN+rVV10.", "cells": "The film is modelled by 6 periodic cells, with no surface, which were chosen from 8 for a low energy and a wide gap. First the learned potential PET-MAD-S 1.6 quenched them from the melt at a median of about 60 K/ps, with springs to keep hot anions from pairing. r²SCAN, in an earlier build of our DFT code, then aged each by keeping whichever of over 100 local disturbances lowered it, and r²SCAN+rVV10 relaxed it to zero stress. This record uses 3 of them, with their atoms relaxed again in VASP.", "atoms_in_a_cell": {"Al": 44, "O": 66}, "check_against_measurements": "These reactions missed our check against the literature, which is thin, and covers only H₂O and H₂ at Si–O, Ge–O, Si–Si and Si–N. With zero-point energies, r²SCAN+rVV10's lowest energies of reaction were 0.5 to 1.6 eV under four measured enthalpies, in silica, a sodium silicate and amorphous silicon, with one sign right. That mean error of 1.1 eV, or 530% of their size, misses both our first mark of 35% and the looser 0.3 eV that replaced it. Looking afterwards, we found each measured value between our lowest and typical ones, so these quickly made cells' most strained bonds are probably weaker than those that such measurements see. Only two of three measured orders were right, as H₂ came out harder to free from silicon than from its nitride. Two barriers met their mark of 25% on average, which says little: H₂'s release from silicon was 36% too high, and SiO₂'s typical barrier for H₂O matched a value that a model only extrapolates from the growth of cracks.", "known_errors": "In 14 such reactions of small molecules, all four functionals put the top too low against CCSD(T), by 0.16 to 0.23 eV on average (12 to 18%). So their agreement doesn't bound the error, and a rate may be 10³ to 10⁴ times too high at 25 °C, though tunnelling would raise the true one. Their energies of reaction were 0.03 to 0.05 eV off (4 to 8%). At 26 bonds in films, none of them a sulphide or selenide, our second DFT code agreed in r²SCAN+rVV10 to about 0.01 eV (1 to 2%). So did a 2×2×2 mesh, but for In₂O₃ and silicon's Si–Si, where it was 0.05 to 0.08 eV higher (3 to 13%). The search can miss the molecule's lowest pose near a bond, which leaves a barrier too low. The rest is by the learned potential. In a cell twice as wide, tops moved by 0.05 eV on average (3%) and products by 0.08 eV (13%), mostly down. The choice of random bonds leaves a typical value unsure by about 0.2 eV (11% of a top, and 27% of an energy of reaction), and a lowest value depends on these cells' few most strained bonds. The search is less sure in a film with a metal. In three of six such cases, twice the effort found a top or products 0.3 to 0.4 eV lower (about half the lowest values' mean size). It moved medians by up to 0.4 eV (45% of their mean size) for H₂O, and by up to 1.9 eV (160%) for HBr in Al₂O₃, so a large molecule's typical values in a dense film mean little.", "definitions": "The molecule H–Y splits across one of the film's bonds M–X, to give M–Y and X–H. Here M is Al, X is O, and Y is the molecule's other H. At a metal, Y usually ends among several cations, of which M is only one and needn't be the nearest, so a film's different bonds can give much the same products. Energies over the free gas include the strain of making room in a cell of fixed volume, which a surface would spare, and which can outweigh the bonds' own energies in a dense film or for a large molecule. The molecule reacts alone, inside the film. A second molecule, a surface, a charge or a radical can lower the barrier greatly. Other reactions, as where H goes to an atom that isn't bonded to M, weren't searched, and may be easier or end lower. These products too may lie lower once they have moved further apart. The top is the path's highest saddle, and the barrier counts from the lowest minimum found before it, which is usually the intact molecule near the bond or bound to M. Its way through the film to that minimum isn't included, and may be the slower step. The potential also proposed other forms of the molecule and of the products near the path's two ends, and the ways between those and the path weren't followed. The energy of reaction is that of the products' lowest form found. Where the film relaxed lower once the gas was taken away, energies count from that. Rates are for one bond, by harmonic transition-state theory, with no tunnelling or back reaction. Only the molecule, M, X and X's own H vibrate, none more softly than 60 cm⁻¹. A prefactor goes with the barrier as given, and so holds the zero-point term. The rate at 1 bar is the rate once there times the chance that a molecule is there, in equilibrium with an ideal gas, and free energies have each gas at 1 bar. The film needn't last at these temperatures.", "search": "The cells have 610 such bonds. The potential searched 24 at random, and 24 more whose tops or products were their cell's lowest in a quicker look at the rest. At the random ones it found a saddle at 13, products that didn't last at 10 and no path at 1. Those counts aren't DFT's. At each bond with a barrier the potential then tried eight more poses of the intact molecule, and any in which the film had moved far or settled was passed over. DFT relaxed the lowest if it looked likely to add at least 0.08 eV and a tenth to the barrier, beyond any lasting change of the film at the path's start. ", "summary_eV": {"the lowest top over the free gas": {"r²SCAN+rVV10": 0.54, "r²SCAN": 0.66, "rev-vdW-DF2": 0.59, "PBE0-D3(BJ)": 0.46, "note": "With the gas taken from the path's start, the film relaxes to a form 0.32 eV over its first, so energies over the bare film may be too high by as much, and the barrier off by as much."}, "the barrier at the bond with the lowest top": {"r²SCAN+rVV10": 0.29, "r²SCAN": 0.29, "rev-vdW-DF2": 0.28, "PBE0-D3(BJ)": 0.3, "note": "With the gas taken from the path's start, the film relaxes to a form 0.32 eV over its first, so energies over the bare film may be too high by as much, and the barrier off by as much."}, "the lowest energy of reaction": {"r²SCAN+rVV10": 0.41, "r²SCAN": 0.54, "rev-vdW-DF2": 0.49, "PBE0-D3(BJ)": 0.26, "note": "With the gas taken from the path's start, the film relaxes to a form 0.32 eV over its first, so energies over the bare film may be too high by as much, and the barrier off by as much."}, "a typical top over the free gas": {"r²SCAN+rVV10": 2.72, "r²SCAN": 2.85, "rev-vdW-DF2": 2.75, "PBE0-D3(BJ)": 2.54, "note": "It's over 3 bonds. The potential found a path of this reaction's own at only 13 of 24 random bonds. M and X stay bonded at 2 of them. A doubt at one of them: The path's own end is only 0.04 eV under its top, so the way on to the products' lowest form may pass higher. A doubt at one of them: The path's own end is only 0.01 eV under its top, so the way on to the products' lowest form may pass higher."}, "a typical barrier": {"note": "None is given at a metal, where it would mostly measure dragging a bound molecule from another cation to a crowded bond."}, "a typical energy of reaction": {"r²SCAN+rVV10": 1.79, "r²SCAN": 1.91, "rev-vdW-DF2": 1.85, "PBE0-D3(BJ)": 1.63, "note": "It's over 3 bonds. The potential found a path of this reaction's own at only 13 of 24 random bonds. M and X stay bonded at 2 of them."}}, "methods_agree_on": {"the sign of the lowest energy of reaction": true, "the sign of a typical energy of reaction": true, "the order of the bonds' tops": true, "the order of their energies of reaction": true}, "bonds": [{"cell": 2, "atoms_M_and_X": [9, 82], "chosen_for": "being typical", "outcome": "The path has one saddle. The molecule rests on another atom than M, and the barrier includes its move from there, where it may split more easily. With the rest of the film held, the reacting atoms have no unstable vibration at the top, so their softest stands in for it, and any rate is rougher. The products' lowest form is 0.66 eV under the path's own end. M and X stay bonded in the products.", "over_the_free_gas_and_the_bare_film_eV": {"before the top": {"r²SCAN+rVV10": 1.01, "r²SCAN": 1.12, "rev-vdW-DF2": 1.06, "PBE0-D3(BJ)": 0.9}, "top": {"r²SCAN+rVV10": 2.66, "r²SCAN": 2.77, "rev-vdW-DF2": 2.71, "PBE0-D3(BJ)": 2.42}, "products": {"r²SCAN+rVV10": 1.97, "r²SCAN": 2.1, "rev-vdW-DF2": 2.02, "PBE0-D3(BJ)": 1.8}}, "barrier_eV": {"r²SCAN+rVV10": 1.65, "r²SCAN": 1.65, "rev-vdW-DF2": 1.65, "PBE0-D3(BJ)": 1.53}, "r²SCAN+rVV10": {"zero-point_energies_to_add_eV": {"before the top": 0.22, "top": 0.24, "products": 0.26}, "bare_film": {"M's_neighbours_Å": "O 1.79, O 1.84, O 1.85, O 1.86, O 1.87", "X's_neighbours_Å": "Al 1.76, Al 1.79, Al 1.92", "angles_at_X_from_M_degrees": [121, 129], "distances_Å": {"M–X": 1.79}, "Bader_charges": {"M": 2.5, "X": -1.66}, "gap_at_Γ_eV": {"r²SCAN+rVV10": 4.36, "PBE0-D3(BJ)": 6.29}}, "before the top": {"distances_Å": {"M–X": 1.81, "M–Y": 2.73, "Y–H": 0.75, "X–H": 2.07}, "Bader_charges": {"M": 2.5, "X": -1.65, "Y": -0.04, "H": -0.02}, "Y's_neighbours_Å": "H 0.75, Al 2.01", "gap_at_Γ_eV": {"r²SCAN+rVV10": 4.48, "PBE0-D3(BJ)": 6.4}}, "top": {"distances_Å": {"M–X": 2.0, "M–Y": 1.67, "Y–H": 1.81, "X–H": 1.0}, "Bader_charges": {"M": 2.48, "X": -1.56, "Y": -0.73, "H": 0.63}, "gap_at_Γ_eV": {"r²SCAN+rVV10": 3.52, "PBE0-D3(BJ)": 5.19}}, "products": {"distances_Å": {"M–X": 1.89, "M–Y": 1.85, "Y–H": 3.05, "X–H": 0.97}, "Bader_charges": {"M": 2.49, "X": -1.51, "Y": -0.75, "H": 0.6}, "Y's_neighbours_Å": "Al 1.80, Al 1.85", "other_bonds_changed": {"made": {"Al–H(Y)": 1}}, "gap_at_Γ_eV": {"r²SCAN+rVV10": 4.26, "PBE0-D3(BJ)": 5.97}}, "atoms_about_M_at_the_top_Å": "Al(M) 0.00 0.00 0.00; H(Y) 1.00 -0.78 1.09; O -1.49 -0.02 1.10; O 0.59 1.59 0.76; O -0.58 -1.70 -0.53; O -0.97 1.12 -1.18; O(X) 1.76 -0.24 -0.92; H(H) 1.65 -1.16 -0.55; Al -1.43 -1.80 1.26; Al -0.59 2.67 0.07; Al -2.69 0.66 -0.10; Al 1.09 1.08 2.31; Al 3.12 0.18 0.28; O -0.04 -2.44 2.17; O 0.34 -0.06 3.36; O 2.74 0.39 1.99; O 0.74 -1.88 -2.89; Al 0.64 -3.22 -1.63; Al 2.38 -1.20 -2.52; O 2.41 -2.55 -1.24; Al 1.29 -3.41 1.63; O 3.74 1.54 -0.60; O 3.10 0.43 -2.98; O 4.31 -1.18 0.04; Al 3.77 -2.93 -0.22", "rates": {"25 °C": {"log10_prefactor_per_s": 12.4, "log10_rate_once_there_per_s": -15.5, "log10_rate_at_1_bar_per_s": -41.5, "its_range_over_the_methods": [-43.4, -37.5], "free_energy_of_reaction_eV": 2.53}, "400 °C": {"log10_prefactor_per_s": 12.6, "log10_rate_once_there_per_s": 0.2, "log10_rate_at_1_bar_per_s": -14.9, "its_range_over_the_methods": [-15.8, -13.2], "free_energy_of_reaction_eV": 3.03}, "900 °C": {"log10_prefactor_per_s": 12.6, "log10_rate_once_there_per_s": 5.5, "log10_rate_at_1_bar_per_s": -6.0, "its_range_over_the_methods": [-6.5, -5.0], "free_energy_of_reaction_eV": 3.7}}}, "doubts": ["Some of these results are doubtful; see the notes after them."], "notes_on_the_results": {"doubts": ["The path's own end is only 0.04 eV under its top, so the way on to the products' lowest form may pass higher."]}}, {"cell": 2, "atoms_M_and_X": [43, 55], "chosen_for": "being typical", "outcome": "The path has one saddle. The barrier counts from another minimum of the molecule's, which lies 0.99 eV under the path's start.", "over_the_free_gas_and_the_bare_film_eV": {"before the top": {"r²SCAN+rVV10": 0.18, "r²SCAN": 0.29, "rev-vdW-DF2": 0.25, "PBE0-D3(BJ)": 0.11}, "top": {"r²SCAN+rVV10": 2.59, "r²SCAN": 2.71, "rev-vdW-DF2": 2.64, "PBE0-D3(BJ)": 2.42}, "products": {"r²SCAN+rVV10": 1.6, "r²SCAN": 1.72, "rev-vdW-DF2": 1.72, "PBE0-D3(BJ)": 1.44}}, "barrier_eV": {"r²SCAN+rVV10": 2.41, "r²SCAN": 2.42, "rev-vdW-DF2": 2.39, "PBE0-D3(BJ)": 2.3}, "r²SCAN+rVV10": {"zero-point_energies_to_add_eV": {"before the top": 0.16, "top": 0.22, "products": 0.3}, "top's_imaginary_wavenumber_with_the_rest_of_the_film_held_per_cm": 509, "bare_film": {"M's_neighbours_Å": "O 1.82, O 1.82, O 1.83, O 1.89, O 1.89", "X's_neighbours_Å": "Al 1.71, Al 1.83, Al 1.86", "angles_at_X_from_M_degrees": [98, 107], "distances_Å": {"M–X": 1.83}, "Bader_charges": {"M": 2.5, "X": -1.67}, "gap_at_Γ_eV": {"r²SCAN+rVV10": 4.36, "PBE0-D3(BJ)": 6.29}}, "before the top": {"distances_Å": {"M–X": 1.84, "M–Y": 3.25, "Y–H": 0.75, "X–H": 3.4}, "Bader_charges": {"M": 2.5, "X": -1.67, "Y": -0.06, "H": 0.04}, "Y's_neighbours_Å": "H 0.75", "gap_at_Γ_eV": {"r²SCAN+rVV10": 4.44, "PBE0-D3(BJ)": 6.36}}, "top": {"distances_Å": {"M–X": 2.84, "M–Y": 1.79, "Y–H": 2.73, "X–H": 0.97}, "Bader_charges": {"M": 2.46, "X": -1.47, "Y": -0.75, "H": 0.61}, "gap_at_Γ_eV": {"r²SCAN+rVV10": 3.98, "PBE0-D3(BJ)": 5.64}}, "products": {"distances_Å": {"M–X": 3.33, "M–Y": 1.63, "Y–H": 3.05, "X–H": 0.97}, "Bader_charges": {"M": 2.48, "X": -1.49, "Y": -0.78, "H": 0.63}, "Y's_neighbours_Å": "Al 1.63, Al 1.70", "other_bonds_changed": {"made": {"Al–O": 1, "Al–H(Y)": 1}}, "gap_at_Γ_eV": {"r²SCAN+rVV10": 4.45, "PBE0-D3(BJ)": 6.37}}, "atoms_about_M_at_the_top_Å": "Al(M) 0.00 0.00 0.00; H(Y) 1.01 -0.63 -1.34; O 1.51 -0.12 0.97; O 0.50 1.69 -0.48; O -1.07 -1.48 0.16; O -1.19 0.65 1.29; Al 1.84 1.69 0.95; Al -2.05 -0.92 1.72; O(X) -1.01 -1.03 -2.44; O -2.29 1.30 -1.52; Al 2.65 -1.41 0.73; Al -1.18 0.66 -2.80; Al -1.44 -2.44 -1.27; H(H) -0.73 -1.35 -3.31; Al 2.56 -0.94 -2.43; O 3.02 -1.86 -0.94; O 3.08 0.75 -2.50; O 1.38 -0.57 -3.76; O -0.17 -3.46 -2.11; O -2.97 -2.51 -2.08; O -1.77 0.49 -4.46; Al 0.23 -3.55 -3.83; O -1.21 -3.07 -4.87", "rates": {"25 °C": {"log10_prefactor_per_s": 11.6, "log10_rate_once_there_per_s": -29.1, "log10_rate_at_1_bar_per_s": -39.8, "its_range_over_the_methods": [-41.9, -36.9], "free_energy_of_reaction_eV": 2.21}, "400 °C": {"log10_prefactor_per_s": 12.1, "log10_rate_once_there_per_s": -5.9, "log10_rate_at_1_bar_per_s": -14.0, "its_range_over_the_methods": [-14.9, -12.7], "free_energy_of_reaction_eV": 2.72}, "900 °C": {"log10_prefactor_per_s": 12.2, "log10_rate_once_there_per_s": 1.8, "log10_rate_at_1_bar_per_s": -5.3, "its_range_over_the_methods": [-5.8, -4.5], "free_energy_of_reaction_eV": 3.4}}}}, {"cell": 3, "atoms_M_and_X": [8, 52], "chosen_for": "a low top and low products", "outcome": "The path has one saddle.", "over_the_free_gas_and_the_bare_film_eV": {"before the top": {"r²SCAN+rVV10": 0.24, "r²SCAN": 0.37, "rev-vdW-DF2": 0.31, "PBE0-D3(BJ)": 0.16}, "top": {"r²SCAN+rVV10": 0.54, "r²SCAN": 0.66, "rev-vdW-DF2": 0.59, "PBE0-D3(BJ)": 0.46}, "products": {"r²SCAN+rVV10": 0.41, "r²SCAN": 0.54, "rev-vdW-DF2": 0.49, "PBE0-D3(BJ)": 0.26}}, "barrier_eV": {"r²SCAN+rVV10": 0.29, "r²SCAN": 0.29, "rev-vdW-DF2": 0.28, "PBE0-D3(BJ)": 0.3}, "r²SCAN+rVV10": {"zero-point_energies_to_add_eV": {"before the top": 0.16, "top": 0.15, "products": 0.24}, "top's_imaginary_wavenumber_with_the_rest_of_the_film_held_per_cm": 326, "bare_film": {"M's_neighbours_Å": "O 1.76, O 1.83, O 1.85, O 1.86, O 2.05", "X's_neighbours_Å": "Al 1.83, Al 1.84, Al 1.91", "angles_at_X_from_M_degrees": [118, 148], "distances_Å": {"M–X": 1.83}, "Bader_charges": {"M": 2.51, "X": -1.66}, "gap_at_Γ_eV": {"r²SCAN+rVV10": 4.31, "PBE0-D3(BJ)": 6.23}}, "before the top": {"distances_Å": {"M–X": 3.07, "M–Y": 2.17, "Y–H": 0.76, "X–H": 2.32}, "Bader_charges": {"M": 2.51, "X": -1.64, "Y": -0.08, "H": 0.06}, "Y's_neighbours_Å": "H 0.76", "other_bonds_changed": {"made": {"Al–O": 2, "Al–O(X)": 1, "Al(M)–O": 1}, "parted": {"Al–O": 1}}, "gap_at_Γ_eV": {"r²SCAN+rVV10": 4.44, "PBE0-D3(BJ)": 6.34}}, "top": {"distances_Å": {"M–X": 3.03, "M–Y": 1.73, "Y–H": 0.94, "X–H": 1.3}, "Bader_charges": {"M": 2.5, "X": -1.55, "Y": -0.51, "H": 0.4}, "other_bonds_changed": {"made": {"Al–O": 3, "Al–O(X)": 1, "Al(M)–O": 1}, "parted": {"Al–O": 1}}, "gap_at_Γ_eV": {"r²SCAN+rVV10": 4.49, "PBE0-D3(BJ)": 6.31}}, "products": {"distances_Å": {"M–X": 3.16, "M–Y": 1.62, "Y–H": 1.51, "X–H": 1.0}, "Bader_charges": {"M": 2.47, "X": -1.52, "Y": -0.7, "H": 0.61}, "Y's_neighbours_Å": "Al 1.62", "other_bonds_changed": {"made": {"Al–O": 6, "Al–O(X)": 1}, "parted": {"Al–O": 2, "Al–O(X)": 1}}, "gap_at_Γ_eV": {"r²SCAN+rVV10": 4.03, "PBE0-D3(BJ)": 5.69}}, "atoms_about_M_at_the_top_Å": "Al(M) 0.00 0.00 0.00; H(Y) 0.81 -1.49 -0.35; O 1.41 1.11 -0.32; O -0.68 0.03 -1.69; O 0.41 -0.38 1.77; O -1.82 -0.33 0.59; O -0.78 1.90 -0.01; H(H) 0.18 -2.06 0.08; Al -1.25 -0.55 2.35; Al -1.30 1.70 -1.79; Al 0.82 2.75 0.52; O(X) -0.70 -2.90 0.50; O -0.25 -2.66 -2.35; Al -1.46 -3.42 -1.25; O 3.00 -2.27 1.44; O -2.61 -1.83 2.49; O -2.98 -2.93 -0.19; Al -2.38 -3.34 1.51; O 1.60 -4.18 0.05; Al -0.03 -4.65 0.77; O -1.00 -5.02 -0.76; O -1.43 -4.80 1.89", "rates": {"25 °C": {"log10_prefactor_per_s": 12.8, "log10_rate_once_there_per_s": 7.8, "log10_rate_at_1_bar_per_s": -4.1, "its_range_over_the_methods": [-6.2, -2.8], "free_energy_of_reaction_eV": 0.96}, "400 °C": {"log10_prefactor_per_s": 12.6, "log10_rate_once_there_per_s": 10.4, "log10_rate_at_1_bar_per_s": 1.7, "its_range_over_the_methods": [0.8, 2.3], "free_energy_of_reaction_eV": 1.47}, "900 °C": {"log10_prefactor_per_s": 12.4, "log10_rate_once_there_per_s": 11.1, "log10_rate_at_1_bar_per_s": 3.6, "its_range_over_the_methods": [3.1, 4.0], "free_energy_of_reaction_eV": 2.15}}}, "doubts": ["Some of these results are doubtful; see the notes after them."], "notes_on_the_results": {"doubts": ["With the gas taken from the path's start, the film relaxes to a form 0.32 eV over its first, so energies over the bare film may be too high by as much, and the barrier off by as much."]}}, {"cell": 3, "atoms_M_and_X": [12, 78], "chosen_for": "being typical", "outcome": "The path has one saddle. With the rest of the film held, the reacting atoms have no unstable vibration at the top, so their softest stands in for it, and any rate is rougher. The products' lowest form is 1.14 eV under the path's own end. M and X stay bonded in the products.", "over_the_free_gas_and_the_bare_film_eV": {"before the top": {"r²SCAN+rVV10": 0.27, "r²SCAN": 0.4, "rev-vdW-DF2": 0.31, "PBE0-D3(BJ)": 0.22}, "top": {"r²SCAN+rVV10": 2.93, "r²SCAN": 3.06, "rev-vdW-DF2": 2.89, "PBE0-D3(BJ)": 2.77}, "products": {"r²SCAN+rVV10": 1.8, "r²SCAN": 1.92, "rev-vdW-DF2": 1.82, "PBE0-D3(BJ)": 1.64}}, "barrier_eV": {"r²SCAN+rVV10": 2.66, "r²SCAN": 2.66, "rev-vdW-DF2": 2.58, "PBE0-D3(BJ)": 2.55}, "r²SCAN+rVV10": {"zero-point_energies_to_add_eV": {"before the top": 0.14, "top": 0.24, "products": 0.26}, "bare_film": {"M's_neighbours_Å": "O 1.78, O 1.81, O 1.89, O 1.89, O 1.90", "X's_neighbours_Å": "Al 1.78, Al 1.89, Al 1.89", "angles_at_X_from_M_degrees": [129, 136], "distances_Å": {"M–X": 1.78}, "Bader_charges": {"M": 2.51, "X": -1.66}, "gap_at_Γ_eV": {"r²SCAN+rVV10": 4.31, "PBE0-D3(BJ)": 6.23}}, "before the top": {"distances_Å": {"M–X": 1.78, "M–Y": 3.15, "Y–H": 0.74, "X–H": 2.63}, "Bader_charges": {"M": 2.51, "X": -1.66, "Y": 0.0, "H": -0.02}, "Y's_neighbours_Å": "H 0.74", "gap_at_Γ_eV": {"r²SCAN+rVV10": 4.4, "PBE0-D3(BJ)": 6.32}}, "top": {"distances_Å": {"M–X": 1.86, "M–Y": 1.9, "Y–H": 1.52, "X–H": 0.99}, "Bader_charges": {"M": 2.51, "X": -1.52, "Y": -0.74, "H": 0.61}, "other_bonds_changed": {"made": {"Al–H(Y)": 1}, "parted": {"Al–O(X)": 1}}, "gap_at_Γ_eV": {"r²SCAN+rVV10": 3.48, "PBE0-D3(BJ)": 5.15}}, "products": {"distances_Å": {"M–X": 1.88, "M–Y": 1.67, "Y–H": 3.18, "X–H": 1.04}, "Bader_charges": {"M": 2.48, "X": -1.56, "Y": -0.77, "H": 0.65}, "Y's_neighbours_Å": "Al 1.67, Al 1.73", "other_bonds_changed": {"made": {"Al–O": 1, "Al–H(Y)": 1}, "parted": {"Al(M)–O": 1, "Al–O(X)": 1}}, "gap_at_Γ_eV": {"r²SCAN+rVV10": 4.45, "PBE0-D3(BJ)": 6.34}}, "atoms_about_M_at_the_top_Å": "Al(M) 0.00 0.00 0.00; O 0.39 0.88 1.54; O(X) 0.01 0.10 -1.86; O -1.73 0.69 0.20; O 1.64 -0.93 0.22; H(Y) 0.28 1.79 -0.55; O -0.86 -1.72 -0.29; H(H) -0.18 1.06 -1.79; Al 0.02 2.57 0.97; Al -2.52 -0.13 1.50; Al -2.05 -1.71 -1.66; Al -0.27 -0.32 -3.63; Al 2.09 1.55 -2.67; O 2.37 2.66 -1.25; O -1.06 -1.92 -3.18; O -0.05 4.02 -0.18; O 0.80 1.18 -3.85; O -1.79 0.45 -4.21; Al 1.48 4.31 -1.06", "rates": {"25 °C": {"log10_prefactor_per_s": 11.0, "log10_rate_once_there_per_s": -34.0, "log10_rate_at_1_bar_per_s": -46.0, "its_range_over_the_methods": [-48.2, -43.3], "free_energy_of_reaction_eV": 2.37}, "400 °C": {"log10_prefactor_per_s": 11.6, "log10_rate_once_there_per_s": -8.4, "log10_rate_at_1_bar_per_s": -16.9, "its_range_over_the_methods": [-17.9, -15.7], "free_energy_of_reaction_eV": 2.89}, "900 °C": {"log10_prefactor_per_s": 11.6, "log10_rate_once_there_per_s": 0.2, "log10_rate_at_1_bar_per_s": -7.1, "its_range_over_the_methods": [-7.6, -6.4], "free_energy_of_reaction_eV": 3.61}}}, "doubts": ["Some of these results are doubtful; see the notes after them."], "notes_on_the_results": {"doubts": ["The path's own end is only 0.01 eV under its top, so the way on to the products' lowest form may pass higher."]}}, {"cell": 3, "atoms_M_and_X": [17, 50], "chosen_for": "a low top", "outcome": "The path has one saddle. The barrier counts from another minimum of the molecule's, which lies 0.35 eV under the path's start. That minimum was found close by in another search, which may not be among these runs. The products' lowest form is 0.11 eV under the path's own end. M and X stay bonded in the products.", "over_the_free_gas_and_the_bare_film_eV": {"before the top": {"r²SCAN+rVV10": -0.06, "r²SCAN": 0.06, "rev-vdW-DF2": 0.02, "PBE0-D3(BJ)": -0.12}, "top": {"r²SCAN+rVV10": 1.01, "r²SCAN": 1.12, "rev-vdW-DF2": 1.13, "PBE0-D3(BJ)": 0.91}, "products": {"r²SCAN+rVV10": 0.74, "r²SCAN": 0.84, "rev-vdW-DF2": 1.0, "PBE0-D3(BJ)": 0.54}}, "barrier_eV": {"r²SCAN+rVV10": 1.07, "r²SCAN": 1.07, "rev-vdW-DF2": 1.11, "PBE0-D3(BJ)": 1.03}, "r²SCAN+rVV10": {"zero-point_energies_to_add_eV": {"before the top": 0.13, "top": 0.11, "products": 0.27}, "top's_imaginary_wavenumber_with_the_rest_of_the_film_held_per_cm": 267, "bare_film": {"M's_neighbours_Å": "O 1.72, O 1.75, O 1.79, O 1.79", "X's_neighbours_Å": "Al 1.72, Al 1.83, Al 1.97", "angles_at_X_from_M_degrees": [127, 148], "distances_Å": {"M–X": 1.72}, "Bader_charges": {"M": 2.48, "X": -1.66}, "gap_at_Γ_eV": {"r²SCAN+rVV10": 4.31, "PBE0-D3(BJ)": 6.23}}, "before the top": {"distances_Å": {"M–X": 1.72, "M–Y": 2.8, "Y–H": 0.76, "X–H": 3.56}, "Bader_charges": {"M": 2.48, "X": -1.66, "Y": -0.09, "H": 0.07}, "Y's_neighbours_Å": "H 0.76", "gap_at_Γ_eV": {"r²SCAN+rVV10": 4.46, "PBE0-D3(BJ)": 6.37}}, "top": {"distances_Å": {"M–X": 1.71, "M–Y": 2.46, "Y–H": 1.1, "X–H": 1.15}, "Bader_charges": {"M": 2.48, "X": -1.51, "Y": -0.6, "H": 0.48}, "other_bonds_changed": {"made": {"Al–H(Y)": 1, "Al–O": 1}, "parted": {"Al–O(X)": 1}}, "gap_at_Γ_eV": {"r²SCAN+rVV10": 4.11, "PBE0-D3(BJ)": 5.74}}, "products": {"distances_Å": {"M–X": 1.75, "M–Y": 1.78, "Y–H": 2.98, "X–H": 0.97}, "Bader_charges": {"M": 2.48, "X": -1.49, "Y": -0.77, "H": 0.63}, "Y's_neighbours_Å": "Al 1.76, Al 1.78", "other_bonds_changed": {"made": {"Al–H(Y)": 1, "Al–O": 1}, "parted": {"Al–O(X)": 1}}, "gap_at_Γ_eV": {"r²SCAN+rVV10": 4.33, "PBE0-D3(BJ)": 6.01}}, "atoms_about_M_at_the_top_Å": "Al(M) 0.00 0.00 0.00; O(X) 0.46 1.64 -0.07; O -1.21 0.00 1.28; O 1.51 -0.90 -0.01; O -1.16 -0.72 -1.14; H(H) 1.02 1.47 0.92; H(Y) 1.40 0.92 1.80; Al -2.34 -1.36 0.20; Al 2.18 -0.75 1.71; O 0.68 -1.44 2.51; Al 1.14 2.76 -1.30; O 2.51 1.45 -1.64; O 0.25 2.18 -2.88; O 3.75 0.25 0.74; O -0.30 3.88 -0.56; Al 3.59 1.69 -0.24; Al -1.25 3.85 0.95; O 2.79 3.09 0.35; O 3.15 -0.09 3.18; O -0.05 3.90 2.31", "rates": {"25 °C": {"log10_prefactor_per_s": 12.8, "log10_rate_once_there_per_s": -5.3, "log10_rate_at_1_bar_per_s": -11.4, "its_range_over_the_methods": [-13.5, -9.7], "free_energy_of_reaction_eV": 1.31}, "400 °C": {"log10_prefactor_per_s": 12.4, "log10_rate_once_there_per_s": 4.4, "log10_rate_at_1_bar_per_s": -1.5, "its_range_over_the_methods": [-2.4, -0.8], "free_energy_of_reaction_eV": 1.8}, "900 °C": {"log10_prefactor_per_s": 12.2, "log10_rate_once_there_per_s": 7.6, "log10_rate_at_1_bar_per_s": 1.9, "its_range_over_the_methods": [1.3, 2.3], "free_energy_of_reaction_eV": 2.47}}}, "doubts": ["Some of these results are doubtful; see the notes after them."], "notes_on_the_results": {"doubts": ["With the gas taken from the path's start, the film relaxes to a form 0.33 eV over its first, so energies over the bare film may be too high by as much, and the barrier off by as much.", "The path's own end is only 0.14 eV under its top, so the way on to the products' lowest form may pass higher."]}}], "run_times": ["r²SCAN+rVV10 relaxation of the film alone, in VASP, 3 runs (110 atoms): 119 to 205 s each on 16 vCPUs (AMD EPYC, Intel Xeon).", "a search for the reaction's paths with the learned potential PET-MAD and D3(BJ), 3 runs (112 atoms): 6,668 to 9,585 s each on 8 vCPUs (AMD EPYC).", "r²SCAN+rVV10 search for the saddle and its two sides, in VASP, with the learned potential PET-MAD choosing the steps, 5 runs (112 atoms): 872 to 1,671 s each on 16 vCPUs (AMD EPYC, Intel Xeon).", "r²SCAN+rVV10 relaxation of the products, in VASP, with the learned potential PET-MAD choosing the steps, 5 runs (112 atoms): 120 to 221 s each on 16 vCPUs (AMD EPYC, Intel Xeon).", "r²SCAN+rVV10 relaxation of the film once the gas is taken out, in VASP, with the learned potential PET-MAD choosing the steps, 5 runs (110 atoms): 127 to 434 s each on 16 vCPUs (AMD EPYC, Intel Xeon).", "a search for the molecule's other poses with the learned potential PET-MAD and D3(BJ), 5 runs (112 atoms): 55 to 105 s each on 4 vCPUs (AMD EPYC).", "single points in r²SCAN+rVV10, then rev-vdW-DF2, then r²SCAN, then PBE0-D3(BJ), in VASP, 18 runs (2 to 112 atoms): 162 to 1,486 s each on 16 vCPUs (AMD EPYC, Intel Xeon).", "r²SCAN+rVV10 vibrations of the reacting atoms, by finite differences, in VASP, 20 runs (110 to 112 atoms): 358 to 1,157 s each on 16 vCPUs (AMD EPYC, Intel Xeon).", "r²SCAN+rVV10 single points with no spin, opposed spins and as a triplet, in VASP, 10 runs (112 atoms): 361 to 2,411 s each on 16 vCPUs (AMD EPYC, Intel Xeon).", "r²SCAN+rVV10 relaxation of the intact molecule, in VASP, with the learned potential PET-MAD choosing the steps (112 atoms): 102 s on 16 vCPUs (AMD EPYC).", "r²SCAN+rVV10 relaxation and vibrations of the free gas, in VASP (2 atoms): 198 s on 16 vCPUs (AMD EPYC)."]}